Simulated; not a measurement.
{"material": "amorphous Nb₅₉Ti₁₈Ba₁₃Si₁₀ oxide", "family": "optical oxide films and glasses", "design": {"base": "Nb", "second": "Ba", "second_percent": 13, "third": "Si", "third_percent": 10, "fourth": "Ti", "fourth_percent": 18}, "nominal_atomic_percent": {"Ba": 4.11, "Nb": 18.64, "O": 68.4, "Si": 3.16, "Ti": 5.69}, "method": "One cell of this glass, which learned potentials quenched from the melt and DFT then relaxed. One cell's values scatter about the glass's. Springs kept the hot anions from pairing. So fast a quench leaves more disorder than a real glass has, and the composition may really crystallise or unmix. VASP then calculated the cells in r²SCAN+rVV10 at one k-point, without spin. A cell counts as relaxed if no force is over 0.15 eV/Å. A learned potential proposes how the ions follow a strain or a field, and directions in which it slides are pinned. That can leave one cell's modulus a fifth too high. The moduli are Voigt's averages, an upper bound. Neighbours are counted within 1.32 times the cation's usual distance to its three nearest anions, and their means are over the cations. The mean bond length averages each kind of bond's median. The formation energy is from the elements' crystals and molecules, whose runs had their own cutoff and k-meshes, with no correction. The electrons' responses are plain r²SCAN's. The spectrum is of independent electrons on a finer mesh, with the empty bands raised by HSE06's shift. Tauc's line is fitted where α is 30,000 to 200,000 per cm, and no gap is given where it ends well below the cells' lowest transitions. The index is at 633 nm, from ε∞ in a finite field, with that spectrum's dispersion.", "check_against_measurements": {"summary": "Against measurements on dense films and bulk glasses of oxides and oxynitrides, this method's mean error, and its root-mean-square error in a change, were: density 1% low and 5% (45 cases); Young's modulus 18% low and 21% (29 cases); index 1% high and 3% (34 cases); dielectric constant κ 3% low and 37% (76 cases); Tauc gap 13% low and 23% (31 cases, and 1 with no value). Over amorphous materials of all sorts, they were 1% high and 2% for 50 bond lengths, and 1% high and 13% for 53 coordination numbers. No formation energy or thermal conductivity was compared.", "properties": {"density": {"bar": "met", "least_change_taken_as_resolved": "12%"}, "Young's modulus": {"bar": "missed, with an error in a change of 21% (23% among films), against a bar of 11% and 64% for predicting no change", "least_change_taken_as_resolved": "26%"}, "refractive index": {"bar": "missed, with an error in a change of 4.1% among films, against a bar of 3.5% and 19% for predicting no change", "least_change_taken_as_resolved": "7%"}, "dielectric constant κ": {"bar": "missed, with an error in a change of 37% (45% among films), against a bar of 15% and 90% for predicting no change", "least_change_taken_as_resolved": "57%"}, "Tauc gap": {"bar": "missed, with an error in a change of 23%, against a bar of 9% and 39% for predicting no change", "least_change_taken_as_resolved": "26%"}, "mean bond length": {"bar": "missed, with an error in a change of 2.7% among films, against a bar of 2% and 22% for predicting no change", "least_change_taken_as_resolved": "4%"}, "mean coordination number": {"bar": "missed, with an error in a change of 13% (15% among films), against a bar of 10% and 69% for predicting no change", "least_change_taken_as_resolved": "17%"}}}, "atoms_in_the_cell": {"Ba": 4, "Nb": 18, "O": 67, "Si": 4, "Ti": 5}, "density_g_per_cm3": 4.182, "youngs_modulus_gpa": 61.75, "mean_coordination": 5.548, "mean_bond_length_angstrom": 2.061, "formation_energy_ev_per_atom": -3.015, "bulk_modulus_gpa": 51.634, "shear_modulus_gpa": 23.737, "failures": [], "structure_from_the_learned_potential": {"cubic_cell_side_angstrom": 11.329, "positions_angstrom": {"Ba": [[6.326, 5.004, 5.162], [4.142, 7.146, 8.245], [8.036, 6.648, 11.327], [10.387, 0.896, 7.565]], "Nb": [[4.073, 8.198, 4.727], [4.697, 2.89, 7.686], [9.107, 9.288, 5.124], [2.297, 0.95, 9.727], [3.788, 2.51, 1.428], [9.924, 1.738, 0.875], [2.446, 10.762, 1.187], [2.81, 2.632, 4.727], [5.522, 11.125, 0.177], [0.788, 7.4, 5.532], [9.997, 5.06, 6.951], [10.156, 8.167, 8.547], [7.313, 9.874, 8.523], [5.587, 4.138, 10.669], [10.854, 3.708, 10.06], [2.244, 5.251, 0.183], [3.074, 0.046, 6.435], [6.835, 3.125, 1.977]], "O": [[3.919, 0.791, 4.659], [9.789, 5.021, 10.459], [6.797, 10.88, 10.147], [5.362, 7.378, 5.616], [4.471, 4.638, 7.419], [5.82, 9.065, 8.109], [10.015, 7.734, 5.152], [3.566, 6.646, 0.121], [1.447, 0.465, 5.408], [8.663, 9.347, 7.013], [7.544, 4.235, 3.118], [1.256, 4.79, 10.016], [3.582, 9.683, 5.99], [5.937, 3.077, 9.155], [1.114, 9.219, 4.732], [5.408, 2.087, 2.891], [9.558, 2.267, 10.395], [3.663, 3.872, 10.927], [2.88, 9.014, 1.363], [5.392, 9.195, 0.74], [4.913, 0.521, 7.172], [4.026, 0.254, 1.881], [10.515, 10.069, 9.354], [0.28, 5.651, 6.187], [8.295, 8.55, 9.438], [0.024, 3.093, 0.589], [3.688, 7.228, 3.142], [8.232, 1.84, 1.635], [10.208, 9.645, 3.191], [6.489, 11.013, 2.029], [10.167, 10.916, 5.298], [0.222, 8.253, 7.218], [10.962, 7.359, 9.828], [6.071, 7.361, 2.109], [2.491, 1.502, 0.317], [6.192, 2.521, 6.461], [1.246, 10.674, 10.863], [8.795, 4.434, 5.833], [5.361, 1.763, 0.296], [10.865, 8.976, 0.613], [2.644, 7.275, 5.848], [3.563, 2.066, 9.086], [2.251, 11.123, 8.121], [7.611, 9.026, 4.058], [1.217, 10.947, 2.514], [8.331, 8.922, 1.44], [0.783, 6.781, 3.719], [10.003, 7.123, 2.146], [10.916, 4.667, 2.686], [2.506, 2.071, 2.853], [5.007, 9.594, 3.646], [3.957, 3.947, 4.562], [6.562, 0.337, 4.961], [9.245, 6.527, 7.812], [7.262, 4.039, 0.275], [7.516, 0.317, 7.477], [10.88, 1.765, 2.623], [3.862, 10.893, 10.666], [5.096, 4.056, 1.469], [10.475, 3.606, 8.084], [0.756, 1.832, 9.389], [5.765, 5.811, 10.037], [10.145, 11.309, 0.36], [0.956, 6.263, 1.135], [3.046, 2.241, 6.631], [1.081, 3.343, 4.491], [2.299, 4.05, 1.658]], "Si": [[6.365, 0.871, 6.475], [11.013, 10.194, 10.885], [11.32, 6.202, 2.451], [9.887, 8.747, 1.895]], "Ti": [[0.399, 10.712, 4.208], [4.294, 7.732, 1.46], [5.334, 0.221, 3.565], [0.679, 3.182, 2.669], [6.711, 9.081, 2.374]]}}, "structure_relaxed_by_dft": {"cubic_cell_side_angstrom": 11.312, "positions_angstrom": {"Ba": [[6.399, 5.016, 5.28], [4.064, 7.085, 8.269], [7.972, 6.611, 11.311], [10.402, 0.887, 7.499]], "Nb": [[4.063, 8.17, 4.727], [4.703, 2.85, 7.673], [9.095, 9.241, 5.091], [2.282, 0.941, 9.713], [3.754, 2.51, 1.437], [9.903, 1.729, 0.957], [2.445, 10.722, 1.159], [2.841, 2.69, 4.725], [5.518, 11.115, 0.181], [0.767, 7.436, 5.466], [10.056, 5.062, 6.983], [10.209, 8.184, 8.493], [7.323, 9.814, 8.519], [5.586, 4.059, 10.656], [10.83, 3.69, 10.104], [2.264, 5.241, 0.196], [3.029, 0.061, 6.398], [6.801, 3.139, 2.025]], "O": [[3.898, 0.81, 4.655], [9.859, 5.084, 10.504], [6.771, 10.85, 10.131], [5.353, 7.372, 5.638], [4.483, 4.606, 7.414], [5.832, 8.977, 8.147], [9.971, 7.66, 5.066], [3.588, 6.634, 0.112], [1.411, 0.468, 5.379], [8.614, 9.289, 6.961], [7.481, 4.285, 3.155], [1.277, 4.721, 10.035], [3.56, 9.691, 5.942], [5.94, 2.992, 9.134], [1.14, 9.225, 4.614], [5.377, 2.079, 2.905], [9.474, 2.327, 10.496], [3.655, 3.845, 10.92], [2.843, 8.972, 1.384], [5.355, 9.197, 0.739], [4.886, 0.518, 7.159], [4.004, 0.246, 1.886], [10.464, 10.105, 9.315], [0.349, 5.713, 6.248], [8.361, 8.529, 9.438], [0.05, 3.032, 0.646], [3.687, 7.186, 3.145], [8.22, 1.864, 1.733], [10.18, 9.621, 3.147], [6.474, 11.005, 2.013], [10.148, 10.874, 5.261], [0.143, 8.438, 7.052], [11.258, 7.429, 9.631], [6.073, 7.351, 2.069], [2.478, 1.522, 0.323], [6.215, 2.488, 6.447], [1.235, 10.639, 10.829], [8.886, 4.42, 5.836], [5.34, 1.767, 0.296], [10.802, 8.937, 0.542], [2.627, 7.296, 5.83], [3.522, 2.082, 9.054], [2.198, 11.136, 8.093], [7.59, 9.009, 4.035], [1.169, 10.961, 2.437], [8.292, 8.911, 1.403], [0.78, 6.757, 3.689], [9.969, 7.105, 2.114], [10.875, 4.652, 2.669], [2.487, 2.066, 2.879], [4.985, 9.576, 3.616], [4.005, 3.987, 4.544], [6.535, 0.296, 4.947], [9.28, 6.523, 7.846], [7.25, 4.005, 0.3], [7.505, 0.274, 7.463], [10.851, 1.746, 2.719], [3.819, 10.897, 10.665], [5.076, 4.055, 1.468], [10.487, 3.609, 8.13], [0.709, 1.8, 9.448], [5.759, 5.723, 9.989], [10.127, 11.303, 0.378], [0.953, 6.247, 1.114], [3.027, 2.245, 6.608], [1.109, 3.408, 4.502], [2.303, 4.055, 1.692]], "Si": [[6.353, 0.836, 6.465], [10.972, 10.196, 10.848], [11.285, 6.184, 2.418], [9.849, 8.725, 1.849]], "Ti": [[0.373, 10.718, 4.141], [4.28, 7.714, 1.471], [5.291, 0.209, 3.56], [0.671, 3.173, 2.702], [6.693, 9.074, 2.361]]}}, "run_times": ["melt and quench on the learned potential PET-MAD-S 1.6 (with VASP's single points, to correct its pressure), 6 runs (98 to 102 atoms): 3,713 to 7,793 s each on 4 vCPUs (AMD EPYC, Intel Xeon).", "r²SCAN+rVV10 relaxation in VASP, 6 runs (98 to 102 atoms): 576 to 3,390 s each on 16 vCPUs (AMD EPYC, Intel Xeon).", "r²SCAN response to a field in VASP, 4 runs (98 to 102 atoms): 2,427 to 4,441 s each on 16 vCPUs (AMD EPYC).", "r²SCAN+rVV10 force constants in VASP, 4 runs (98 to 102 atoms): 614 to 1,068 s each on 16 vCPUs (AMD EPYC, Intel Xeon).", "r²SCAN+rVV10 elastic constants in VASP, 6 runs (98 to 102 atoms): 1,057 to 2,023 s each on 16 vCPUs (AMD EPYC, Intel Xeon).", "HSE06 levels in VASP, 4 runs (98 to 102 atoms): 369 to 561 s each on 16 vCPUs (AMD EPYC).", "r²SCAN optical spectrum in VASP, 4 runs (98 to 102 atoms): 1,080 to 1,380 s each on 16 vCPUs (AMD EPYC).", "r²SCAN response to a field in VASP (again, by damped steps, as the Born charges had missed their sum rule) (98 atoms): 4,121 s on 16 vCPUs (Intel Xeon)."]}